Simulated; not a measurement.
{"property": "capture of carriers at a defect's level", "host": "monoclinic HfO₂", "formula": "HfO2", "space_group": "P2_1/c", "defect": "S on a site of O next to an interstitial Li", "symbol": "S_O–Li_i", "level": "(+2/+1)", "lies_on": "site 2 of O's 2 kinds (3 Hf at a mean 2.08 Å in the crystal)", "series": ["Capture at the levels of S_O–Li_i in monoclinic HfO₂", "Capture at the (+2/+1) level of S_O in monoclinic HfO₂, alone and with a neighbouring defect", "Capture at the (+2/+1) level of Li_i in monoclinic HfO₂, alone and with a neighbouring defect"], "method": "Every value is calculated by DFT, and not measured, in our plane-wave PAW DFT code. Each is under its method's name: the screened hybrid HSE06; DD-r²SCAN, which is r²SCAN with a share of 1/ε∞ = 0.22 of unscreened exact exchange; the middle-range hybrid HISS; or plain r²SCAN, whose gap is too narrow. The cell has 144 sites, on r²SCAN's lattice, with one mean-value k-point and smooth cutoffs centred on 510 eV (HSE06 and HISS) and 540 eV (DD-r²SCAN and r²SCAN). Each charge's start came from a search of many sites, shapes and spins in r²SCAN and HSE06, on an earlier build. HSE06 relaxed those starts. To find two states that a downhill path joins, one charge's structure is then given the other charge and relaxed. Each method relaxed both states at those spins, and followed each along the line through the minima, with closed shells kept unpolarised. Lower electronic states were searched for at both minima's structures, and not at the other points. The points take a looser SCF tolerance than the default, which moved a test's energy by under 0.2 meV. Where the carrier leaves its orbital on the defect, the difference of the two curves is extended as a straight line. Levels have Kumagai and Oba's correction (Phys. Rev. B 89, 195205), and count from that method's own band edges. The ions beyond the cell are added, as a second vibration that a point charge displaces, to the relaxation energies, Huang–Rhys factors, light, barriers and cross-sections. Cross-sections follow Alkauskas, Yan and Van de Walle (Phys. Rev. B 90, 075202), on each method's anharmonic curves. All take HSE06's electron–phonon coupling with the bands within 26 meV of the edge, uncorrected for the cell's charge, and a point charge's Sommerfeld factor at HSE06's harmonic mean mass. That analysis is by our own code. There is no spin–orbit coupling, dispersion term, vibrational entropy or narrowing of the gap by vibrations.", "lab_check": {"result": "This kind missed most of the marks that were set before it was compared with measurements. Only its levels passed. The figures are HSE06's, mostly for Si, Ge and GaN, and no gate oxide or silicon nitride was checked.", "levels": "Passed in HSE06 and DD-r²SCAN, and missed in the other two. 55 of 57 were found, and missed by 0.13 eV on average (10% of the gap), and by up to 0.67. DD-r²SCAN's missed by 0.13, HISS's by 0.18 and r²SCAN's by 0.28. Differences within a host missed by 0.14 eV, which is 90% of their mean size, though those over 0.2 eV had the right sign in 93% of pairs. The only three in oxides (Ga₂O₃ and ZnO) were all about 0.4 eV too shallow (34 to 71% of their depth). HSE06's gaps of GaN and AlN are 8% too narrow, and the other hybrids' 5 to 16% too wide. Oxides' gaps may be further off.", "relaxation_energies": "Missed. 20 were too large by 0.17 eV on average (53% of the measured mean), as an offset and not a factor, and the other hybrids' were larger still. In GaN about 0.07 eV of that comes from how the measured ones are defined. Changes within a host were good to 28%, and those over 0.1 eV had the right sign in 96% of pairs. Ten phonon energies were 37% too low, largely as they leave out the ions beyond the cell.", "light": "Missed. All 16 energies were too low, by 0.45 eV on average (17%; DD-r²SCAN's missed by 12% and HISS's by 11%) and by up to 1.3 in ZnO, though changes over 0.2 eV within a host all had the right sign. Ten widths in GaN were within 11% on average, but their order was unreliable.", "cross_sections": "Missed badly. 30 of 44 got a value. The 16 that release under three times their relaxation energy were off by a median factor of 10, and by up to 10⁵. The other 14 were off by a median factor of about 6,000, and by up to 10¹⁰ or more, nearly all too low, as were all 7 at attractive centres.", "barriers": "Missed. The cross-sections' own had a value for only 11, which missed by 0.02 eV on average, or as much as their size. Of the 16 classical barriers on the curves, 8 were under 0.1 eV, and the rest were 0.12 to 2.3 eV. So a high barrier or a small cross-section here doesn't show that the real capture is slow."}, "known_error": "A random sample, of 69 levels of 25 defects, was repeated in HSE06 in a cell about twice as large, at one k-point. In gaps over 2 eV the levels moved by 0.3% of the gap on average, the relaxation energies by 1.5% of their mean and the barriers by 5% of theirs. In narrower gaps those were 1.3%, 7% and 27%, the last mostly in a few cases. Cross-sections typically moved under twofold, but at worst by over 10⁵ (in Ge). By the later, fuller set of those repeats, about one in nine distances between the minima, and one in seven Huang–Rhys factors, moved by 10% or more. Searching 26 crossings in all coordinates changed their barriers by about 20% of their mean, and lowered 5 by over 0.1 eV. In a small cell, VASP's HSE06 repeated 172 sums of the two relaxation energies to 0.3% of their mean in the wider gaps, and to 0.5% in the narrower. In one more it ended in another electronic state, and was 55% higher. A barrier that rests on an extended curve is rough. Searching 61 defects again, with three times the random moves, found a lower state at 7 of their 183 stable charges (4%).", "definitions": "Q is the mass-weighted distance along the straight line from the higher charge's minimum (x = 0) to the lower's (x = 1). A charge's relaxation energy is its energy at the other's structure above its own minimum. Its phonon energy is from the cell's curvature along Q about that minimum, and its Huang–Rhys factor counts the phonons in its relaxation. A barrier on the curves is the least classical energy at which the two states meet, with the carrier at its band's edge. Tunnelling or a crossing off the line can make a real activation energy far lower, and a repulsive centre's field adds to it. Marcus's is (released − λ)²/4λ, for the mean relaxation energy λ, where the two are within twofold. A capture is inverted if it releases more than the final charge's relaxation energy. Light's energies are vertical ones, between the level and that band's edge. They're given where they lie in the gap and both charges keep the carrier on the defect, and don't show that it glows. A width is at half height, for a Gaussian. It takes one vibration along the line for all those in the cell, and so is narrower than they would give wherever soft and stiff ones both take part. A cross-section is for direct capture by many phonons alone, into one final structure, and is the coefficient over √(3kT/m), with the density-of-states mass. It leaves out capture through excited or hydrogen-like states, other vibrations, Auger capture and light, so a real one can be far larger. The carrier is taken to be in its band, though many oxides trap holes by themselves. A host's atom between the sites, with an empty site beside it, has sometimes just swung aside by about 1 Å, with its bonds whole. A small v is a vacancy.", "notes_with_values_in_HSE06_unless_they_name_another_method": ["In this host HSE06 traps a hole with no defect, about 0.11 eV from its band's edge. So a defect binds one only by as much as its level is deeper than that.", "Some of these results are doubtful; see the notes after them."], "band_gap_eV": {"HSE06": 5.72, "DD-r²SCAN": 6.58, "HISS": 6.58, "r²SCAN": 4.59}, "level_above_valence_band_eV": {"HSE06": 1.39, "DD-r²SCAN": 1.78, "HISS": 1.83, "r²SCAN": 0.7}, "distance_between_the_minima_u½Å": {"HSE06": 2.99, "DD-r²SCAN": 3.02, "HISS": 3.03, "r²SCAN": 2.76}, "longest_move_of_an_atom_Å": {"HSE06": 0.34, "DD-r²SCAN": 0.35, "HISS": 0.36, "r²SCAN": 0.32}, "part_of_each_relaxation_energy_from_ions_beyond_the_cell_eV": 0.28, "states": [{"charge": 2, "net_spin_μB": 1, "structure_in_HSE06": "One S lies between the sites, with 8 O at 2.36 to 3.01 Å and 4 Hf at 2.44 to 2.88 Å. One Li lies between the sites, with 5 O at 1.79 to 2.29 Å and 3 Hf at 2.42 to 2.77 Å. A 3-fold site of O is empty, 1.01 Å from the S and 3.99 Å from the Li. Those two atoms are 3.88 Å apart. Only an atom's twelve nearest neighbours are counted, and others may be as near as the last.", "relaxation_energy_eV": {"HSE06": 1.05, "DD-r²SCAN": 1.08, "HISS": 1.14, "r²SCAN": 0.88}, "phonon_energy_meV": {"HSE06": 29, "DD-r²SCAN": 30, "HISS": 31, "r²SCAN": 28}, "Huang_Rhys_factor": {"HSE06": 30.0, "DD-r²SCAN": 30.0, "HISS": 31.0, "r²SCAN": 25.0}}, {"charge": 1, "net_spin_μB": 0, "structure_in_HSE06": "One S lies 0.70 Å from a 3-fold site of O, with 4 Hf at 2.37 to 3.07 Å and 8 O at 2.67 to 3.02 Å. One Li lies between the sites, with 5 O at 1.79 to 2.26 Å and 3 Hf at 2.41 to 2.78 Å. Those two atoms are 3.83 Å apart. Only an atom's twelve nearest neighbours are counted, and others may be as near as the last.", "relaxation_energy_eV": {"HSE06": 1.44, "DD-r²SCAN": 1.5, "HISS": 1.58, "r²SCAN": 1.23}, "phonon_energy_meV": {"HSE06": 34, "DD-r²SCAN": 34, "HISS": 35, "r²SCAN": 33}, "Huang_Rhys_factor": {"HSE06": 38.0, "DD-r²SCAN": 39.0, "HISS": 40.0, "r²SCAN": 32.0}}], "electron_capture": {"reaction": "S_O–Li_i(+2) + e⁻ → S_O–Li_i(+1)", "centre": "attractive", "energy_released_eV": {"HSE06": 4.33, "DD-r²SCAN": 4.8, "HISS": 4.75, "r²SCAN": 3.88}, "Marcus's_barrier_eV": {"HSE06": 1.91, "DD-r²SCAN": 2.39, "HISS": 2.12, "r²SCAN": 1.89}, "emitted_light_eV": {"HSE06": 2.89, "DD-r²SCAN": 3.31, "HISS": 3.17, "r²SCAN": 2.65}, "its_width_at_0_K_eV": {"HSE06": 0.61, "DD-r²SCAN": 0.62, "HISS": 0.64, "r²SCAN": 0.57}, "absorbed_light_that_frees_the_carrier_eV": {"HSE06": 5.38, "DD-r²SCAN": 5.89, "HISS": 5.88}, "doubts_on_the_cross_section": "In HSE06 the capture releases over three times its relaxation energy, where one vibration gives far too little, and other routes usually take over. An attractive centre often captures much faster through its hydrogen-like states.", "direct_multiphonon_cross_section_at_300_K_cm²": {"HSE06": "under 1e-24", "DD-r²SCAN": "under 1e-24", "HISS": "under 1e-24", "r²SCAN": 1.5e-24}, "in_HSE06": {"coupling_eV_per_u½Å": 0.044, "coupling_taken_at": "S_O–Li_i(+1)", "Sommerfeld_factor_at_300_K": 21.0}}, "hole_capture": {"reaction": "S_O–Li_i(+1) + h⁺ → S_O–Li_i(+2)", "centre": "repulsive", "energy_released_eV": {"HSE06": 1.39, "DD-r²SCAN": 1.78, "HISS": 1.83, "r²SCAN": 0.7}, "barrier_on_the_curves_eV": {"HSE06": 0.05, "r²SCAN": 0.01}, "Marcus's_barrier_eV": {"HSE06": 0.0, "DD-r²SCAN": 0.05, "HISS": 0.04, "r²SCAN": 0.03}, "emitted_light_eV": {"HSE06": 0.34, "DD-r²SCAN": 0.69, "HISS": 0.69}, "its_width_at_0_K_eV": {"DD-r²SCAN": 0.45, "HISS": 0.46}, "absorbed_light_that_frees_the_carrier_eV": {"HSE06": 2.83, "DD-r²SCAN": 3.27, "HISS": 3.4, "r²SCAN": 1.93}, "doubts_on_the_cross_section": "With the coupling at S_O–Li_i(+1) instead, HSE06 gives 1.9e-20 cm².", "direct_multiphonon_cross_section_at_300_K_cm²": {"HSE06": 2.4e-17, "DD-r²SCAN": 9.8e-19, "HISS": 1.1e-18, "r²SCAN": 4e-17}, "its_range_among_the_hybrids_in_decades": 1.4, "in_HSE06": {"coupling_eV_per_u½Å": 0.035, "coupling_taken_at": "S_O–Li_i(+2)", "Sommerfeld_factor_at_300_K": 0.0014, "coefficient_at_300_K_cm³_per_s": 1.6e-10, "cross_section_cm²": {"150 K": 2.8e-18, "450 K": 6.7e-17}, "its_activation_energy_near_300_K_eV": 0.07}}, "agreement_between_methods": {"the_level_lies": {"in the gap's lower half": "HSE06, DD-r²SCAN, HISS and r²SCAN"}, "the_lower_barrier_on_the_curves_is": {"the hole's": "HSE06, DD-r²SCAN, HISS and r²SCAN"}, "the_electron's_capture_is": {"inverted": "HSE06, DD-r²SCAN, HISS and r²SCAN"}, "the_hole's_capture_is": {"inverted": "HSE06, DD-r²SCAN and HISS", "not inverted": "r²SCAN"}, "range_of_λ_among_the_hybrids_as_percent_of_its_mean": 8}, "atoms_in_HSE06": {"orbital_that_takes_the_carrier": "By Löwdin's projections at x = 0.5 and one k-point, which can make like atoms differ, it has 51% on S1 (mostly p) and 17% on O6 (mostly p), and 2% on the half of the atoms that is furthest from the defect.", "bonds_and_near_distances_that_change_most_Å_from_+2_to_+1": ["S1–O6 2.36 → 2.76", "Hf1–S1 2.878 → 2.530", "Hf6–S1 2.797 → 3.066", "O8–Hf8 2.273 → 2.172", "Hf2–O7 2.252 → 2.347", "Hf7–O7 2.308 → 2.232", "Hf3–S1 2.439 → 2.374"], "columns": "atom | place at x = 0, in Å from the defect's middle | move to x = 1, in Å | moments at x = 0 and 1, in μB | Bader charges likewise", "nearest_atoms": ["S1 | -0.48 0.98 0.78 | 0.01 0.07 -0.33 | 0.48 0.00 | -0.76 -1.16", "Li1 | 0.71 -2.41 -0.69 | 0.00 0.00 -0.01 | 0.00 0.00 | 0.87 0.87", "O1 | -0.25 -3.79 -0.07 | 0.00 0.00 0.00 | 0.00 0.00 | -1.41 -1.41", "O2 | 0.47 -1.40 0.79 | 0.01 -0.01 0.00 | 0.03 0.00 | -1.40 -1.41", "O3 | 2.50 -3.25 -1.02 | 0.00 -0.01 0.00 | 0.00 0.00 | -1.44 -1.44", "O4 | 0.24 -2.83 -2.62 | 0.00 -0.03 -0.02 | 0.00 0.00 | -1.40 -1.40", "Hf1 | -0.98 0.71 -2.04 | 0.02 0.00 0.03 | 0.04 0.00 | 2.74 2.71", "Hf2 | -1.56 3.17 0.67 | 0.02 -0.01 0.04 | 0.03 0.00 | 2.69 2.68", "Hf3 | 1.78 0.27 0.18 | -0.03 -0.01 0.00 | 0.02 0.00 | 2.68 2.67", "O6 | -0.74 2.44 2.61 | -0.08 0.10 0.13 | 0.26 0.00 | -1.23 -1.35", "Hf4 | 2.06 -1.76 -2.58 | 0.01 -0.01 -0.01 | 0.00 0.00 | 2.73 2.73", "O7 | -2.43 1.94 -1.01 | -0.10 -0.01 -0.03 | 0.01 0.00 | -1.41 -1.40", "Hf5 | -1.49 -2.27 0.69 | 0.01 0.01 -0.01 | 0.00 0.00 | 2.76 2.76", "Hf6 | -1.84 0.77 3.21 | 0.03 0.06 -0.02 | 0.00 0.00 | 2.77 2.77", "O8 | -2.02 -0.79 -0.78 | -0.07 -0.07 -0.05 | 0.04 0.00 | -1.40 -1.41", "Hf7 | -3.61 0.36 0.20 | 0.03 0.01 -0.03 | 0.00 0.00 | 2.78 2.78", "Hf8 | -3.20 -1.83 -2.42 | 0.00 -0.01 0.00 | 0.00 0.00 | 2.78 2.77"]}, "curves_in_HSE06": {"columns": "x | Q in u½Å | the cell's energy in eV above its own minimum, of S_O–Li_i(+2) | of S_O–Li_i(+1). Brackets mark a point that the curve leaves out, as one charge's electrons are changing their state there or before it, and a dash one that wasn't obtained.", "points": ["-1.50 | -4.49 | 2.594 | (6.951)", "-1.13 | -3.38 | 1.415 | 5.275", "-0.77 | -2.30 | 0.622 | 3.664", "-0.40 | -1.21 | 0.161 | 2.292", "0.00 | 0.00 | 0.000 | 1.159", "0.25 | 0.75 | 0.055 | 0.653", "0.50 | 1.50 | 0.211 | 0.293", "0.75 | 2.25 | 0.453 | 0.074", "1.00 | 2.99 | 0.767 | 0.000", "1.34 | 4.03 | 1.305 | 0.151", "1.68 | 5.03 | (2.045) | 0.623", "2.00 | 5.98 | – | 1.432", "2.31 | 6.91 | – | 2.641"]}, "host_crystal": {"primitive_cell_Å": ["5.1136 0.0000 -0.0068", "0.0000 5.1816 0.0000", "-0.8647 0.0000 5.2237"], "supercell_matrix": [[-1, 2, -1], [1, 2, 1], [2, -1, -1]], "nearest_image_Å": 12.4, "means_over_directions_in_r²SCAN": {"optical_permittivity": 4.55, "static_permittivity": 17.6, "mean_longitudinal_optical_phonon_meV": 83}, "masses_of_one_band_and_valley_in_HSE06": {"electron": {"density_of_states": 1.6, "harmonic_mean": 1.3}, "hole": {"density_of_states": 3.1, "harmonic_mean": 2.7}}}, "notes_on_the_results": {"notes_with_values_in_HSE06_unless_they_name_another_method": ["In S_O–Li_i(+2), S has left its site.", "S_O–Li_i(+2) is never the lowest charge (a negative U), by at least 0.51 eV: +3 and +1 are equal at 1.87 eV from the valence band's edge.", "This S_O–Li_i(+1) lies 0.03 eV above the lowest that was found at that charge. The level between the two charges' lowest states is at 1.36 eV from the valence band's edge.", "In the search for starts this pair at +2 lay above its separated parts at every Fermi level, so there it isn't bound, and would last only while they can't move."]}, "run_times": ["HSE06 relaxation and search for lower electronic states in our DFT code, 3 runs (145 atoms): 35 to 39 s each on one H100.", "HSE06 in our DFT code: both charges' relaxations, the points of both curves, and the searches for lower electronic states (145 atoms): 276 s on one H100.", "HSE06 relaxation of the perfect supercell, and band edges in the primitive cell, in our DFT code (144 atoms): 19 s on one H200.", "HSE06 electron–phonon couplings with the band edges in our DFT code (145 atoms): 164 s on one H100.", "DD-r²SCAN in our DFT code: both charges' relaxations, the points of both curves, and the searches for lower electronic states (145 atoms): 349 s on one H100.", "DD-r²SCAN relaxation of the perfect supercell, and band edges in the primitive cell, in our DFT code (144 atoms): 17 s on one H200.", "HISS in our DFT code: both charges' relaxations, the points of both curves, and the searches for lower electronic states (145 atoms): 529 s on one H100.", "HISS relaxation of the perfect supercell, and band edges in the primitive cell, in our DFT code (144 atoms): 49 s on one H200.", "r²SCAN in our DFT code: both charges' relaxations, the points of both curves, and the searches for lower electronic states (145 atoms): 1,256 s on 32 vCPUs (AMD EPYC 9755).", "r²SCAN relaxation of the perfect supercell, and band edges in the primitive cell, in our DFT code (144 atoms): 20 s on 32 vCPUs (AMD EPYC)."]}